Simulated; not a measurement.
{"material": "amorphous Si₈₈B₁₂ oxynitride with 84% N", "family": "silicate glasses and oxynitrides", "design": {"base": "Si", "second": "B", "second_percent": 12, "third": null, "third_percent": 0, "fourth": null, "fourth_percent": 0, "nitrogen": 84}, "nominal_atomic_percent": {"B": 5.07, "N": 48.5, "O": 9.24, "Si": 37.19}, "method": "The learned potential PET-MAD-S 1.6 cooled 6 melts of about 97 atoms (starting temperature 4100 to 4400 K) at 110 to 120 K/ps, with its pressure corrected to DFT's, to 45% of their starting temperature, and then to 300 K in a few ps. r²SCAN+rVV10 then relaxed each glass's atoms and volume at 0 K. Springs kept the hot anions from pairing. So fast a quench leaves more disorder than a real glass has, and the composition may really crystallise or unmix. VASP then calculated the cells in r²SCAN+rVV10 at one k-point, without spin. A cell counts as relaxed if no force is over 0.15 eV/Å. A learned potential proposes how the ions follow a strain or a field, and directions in which it slides are pinned. That can leave one cell's modulus a fifth too high. The moduli are Voigt's averages, an upper bound. Neighbours are counted within 1.32 times the cation's usual distance to its three nearest anions, and their means are over the cations. The mean bond length averages each kind of bond's median. The formation energy is from the elements' crystals and molecules, whose runs had their own cutoff and k-meshes, with no correction. The electrons' responses are plain r²SCAN's. The spectrum is of independent electrons on a finer mesh, with the empty bands raised by HSE06's shift. Tauc's line is fitted where α is 30,000 to 200,000 per cm, and no gap is given where it ends well below the cells' lowest transitions. The index is at 633 nm, from ε∞ in a finite field, with that spectrum's dispersion.", "check_against_measurements": {"summary": "Against measurements on dense films and bulk glasses of oxides and oxynitrides, this method's mean error, and its root-mean-square error in a change, were: density 1% low and 5% (45 cases); Young's modulus 18% low and 21% (29 cases); index 1% high and 3% (34 cases); dielectric constant κ 3% low and 37% (76 cases); Tauc gap 13% low and 23% (31 cases, and 1 with no value). Over amorphous materials of all sorts, they were 1% high and 2% for 50 bond lengths, and 1% high and 13% for 53 coordination numbers. No formation energy or thermal conductivity was compared.", "properties": {"density": {"bar": "met", "least_change_taken_as_resolved": "12%"}, "Young's modulus": {"bar": "missed, with an error in a change of 21% (23% among films), against a bar of 11% and 64% for predicting no change", "least_change_taken_as_resolved": "26%"}, "refractive index": {"bar": "missed, with an error in a change of 4.1% among films, against a bar of 3.5% and 19% for predicting no change", "least_change_taken_as_resolved": "7%"}, "dielectric constant κ": {"bar": "missed, with an error in a change of 37% (45% among films), against a bar of 15% and 90% for predicting no change", "least_change_taken_as_resolved": "45%"}, "Tauc gap": {"bar": "missed, with an error in a change of 23%, against a bar of 9% and 39% for predicting no change", "least_change_taken_as_resolved": "26%"}, "mean bond length": {"bar": "missed, with an error in a change of 2.7% among films, against a bar of 2% and 22% for predicting no change", "least_change_taken_as_resolved": "4%"}, "mean coordination number": {"bar": "missed, with an error in a change of 13% (15% among films), against a bar of 10% and 69% for predicting no change", "least_change_taken_as_resolved": "17%"}}}, "density_g_per_cm3": {"mean": 2.881, "standard_error": 0.026, "cells": 6}, "youngs_modulus_gpa": {"mean": 217.566, "standard_error": 9.133, "cells": 6}, "refractive_index": {"mean": 1.951, "standard_error": 0.007, "cells": 4}, "static_dielectric_constant": {"mean": 7.566, "standard_error": 0.089, "cells": 4}, "tauc_gap_ev": {"mean": 4.574, "standard_error": 0.178, "cells": 4}, "mean_coordination": {"mean": 3.882, "standard_error": 0.017, "cells": 6}, "mean_bond_length_angstrom": {"mean": 1.701, "standard_error": 0.002, "cells": 6}, "formation_energy_ev_per_atom": {"mean": -1.283, "standard_error": 0.011, "cells": 6}, "reuss_lower_bound_on_youngs_modulus_gpa": 208.615, "neighbours": {"B": {"N": {"number": 2.667, "median_distance_angstrom": 1.456}, "O": {"number": 0.3, "median_distance_angstrom": 1.376}}, "N": {"B": {"number": 0.284, "median_distance_angstrom": 1.456}, "Si": {"number": 2.713, "median_distance_angstrom": 1.74}}, "O": {"B": {"number": 0.167, "median_distance_angstrom": 1.376}, "Si": {"number": 1.87, "median_distance_angstrom": 1.632}}, "Si": {"N": {"number": 3.542, "median_distance_angstrom": 1.74}, "O": {"number": 0.468, "median_distance_angstrom": 1.632}}}, "spectrum": {"note": "Near and below the gap it includes the defect states that so fast a quench leaves.", "photon_energy_ev": [3.6, 4.1, 4.6, 5.1, 5.6, 6.1, 6.6, 7.1, 7.6], "epsilon_2": [0.0, 0.0, 0.062, 0.212, 0.401, 0.802, 1.325, 1.747, 2.303]}, "notes_on_the_results": {"remarks": ["HSE06's highest filled and lowest empty levels at Γ, which may be a defect's, lie 4.46, 4.28, 4.55, 4.31 eV apart in the cells. It puts the six levels on each side of the gap 0.93 eV further apart, on average, than r²SCAN does.", "Tauc's line is fitted to the cells' mean r²SCAN spectrum of independent electrons, raised by that much, where α is 30,000 to 200,000 cm⁻¹. α first reaches 10,000 cm⁻¹ at 4.70 eV and 100,000 cm⁻¹ at 6.05 eV.", "The cells' own indices are 1.953, 1.968, 1.948, 1.933, and those cells' mean density is 2.888 g/cm³."]}, "run_times": ["melt and quench on the learned potential PET-MAD-S 1.6 (with VASP's single points, to correct its pressure), 6 runs (97 atoms): 4,244 to 4,569 s each on 4 vCPUs (Intel Xeon).", "r²SCAN+rVV10 relaxation in VASP, 6 runs (97 atoms): 180 to 507 s each on 16 vCPUs (AMD EPYC, Intel Xeon).", "r²SCAN response to a field in VASP, 4 runs (97 atoms): 444 to 720 s each on 16 vCPUs (AMD EPYC, Intel Xeon).", "r²SCAN+rVV10 force constants in VASP, 4 runs (97 atoms): 368 to 619 s each on 16 vCPUs (AMD EPYC).", "r²SCAN+rVV10 elastic constants in VASP, 6 runs (97 atoms): 408 to 683 s each on 16 vCPUs (AMD EPYC, Intel Xeon).", "HSE06 levels in VASP, 4 runs (97 atoms): 65 to 130 s each on 16 vCPUs (AMD EPYC, Intel Xeon).", "r²SCAN optical spectrum in VASP, 4 runs (97 atoms): 202 to 447 s each on 16 vCPUs (AMD EPYC, Intel Xeon)."]}